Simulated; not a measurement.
{"formula": "SrCoCmSbO6", "space_group": "Cm", "property": "magnetic ground state among collinear orders", "method": {"name": "r²SCAN+U (U = 2.3 eV on Co)", "program": "dft", "known_error": "On oxides and halides with a U in our tests, it told rightly whether a magnet has a net moment or is an antiferromagnet in 158 of 184, missed measured ordered moments by 0.3 μB on average, and gave an order to 10 of 11 that really have none."}, "notes": ["The moments are spins alone, and a site's is that within a sphere whose radius is about 0.4 of its atom's shortest bond.", "A label such as O1 counts that element's sites, in the structure's order.", "The values with spin–orbit coupling rest on a further run, with no atom moved and the spins started along c. All the others leave it out.", "Nearly all the compounds of Cm from which the hull is built are copies of like elements' compounds, so a missing competing phase is likelier than usual.", "In our tests on oxides, the gap in r²SCAN with a U missed measured ones by 0.5 eV on average, and was about as often too wide as too narrow.", "With a U, an order of the d orbitals can distort a crystal far more than it really does."], "caution": "Some of these results are doubtful; see the notes after them.", "values": {"magnetic_order": "antiferromagnetic", "kind_of_order_is_decided_in_this_method": true, "net_moment_μB_per_formula_unit": 0.0, "site_moments_μB": {"Co": [2.61, -2.61], "Cm": [6.43, -6.43], "O1": [0.03, -0.03]}, "with_spin_orbit": {"sizes_of_spin_moments_μB": {"Co": 2.61, "Cm": 6.25}}, "without_it_on_the_same_k_points": {"sizes_of_spin_moments_μB": {"Co": 2.61, "Cm": 6.43}}, "list_of_orders": [{"order": "the ground state's order (spins opposed in none of the Cm–Co pairs at 3.38 Å, half at 3.43 Å, all at 3.56 Å, all of the Cm–Cm pairs at 5.60 Å and 3/5 at 5.64 Å)", "energy_meV_per_magnetic_atom": -6.9}, {"order": "spins opposed in all of the Cm–Co pairs at 3.38 Å, half at 3.43 Å, none at 3.56 Å, all of the Cm–Cm pairs at 5.60 Å and 3/5 at 5.64 Å", "energy_meV_per_magnetic_atom": -6.0}, {"order": "spins opposed in none of the Cm–Co pairs at 3.38 Å, all at 3.43 Å, all at 3.56 Å, none of the Cm–Cm pairs at 5.60 Å and 3/5 at 5.64 Å", "energy_meV_per_magnetic_atom": -5.9}, {"order": "Cm opposed to Co (spins opposed in all of the Cm–Co pairs at 3.38 Å, all at 3.43 Å, all at 3.56 Å, none of the Cm–Cm pairs at 5.60 Å and none at 5.64 Å)", "energy_meV_per_magnetic_atom": -4.5}, {"order": "parallel spins", "energy_meV_per_magnetic_atom": 0}]}, "structure": {"cell": {"a": 9.778, "b": 5.597, "c": 5.653, "beta": 125.21}, "sites": [["Sr", "2a", 0, 0, 0], ["Co", "2a", 0.2495, 0, 0.741], ["Cm", "2a", 0.5011, 0, 0.4716], ["Sb", "2a", 0.7507, 0, 0.2431], ["O", "2a", 0.5121, 0, 0.8996], ["O", "2a", 0.9905, 0, 0.5613], ["O", "4b", 0.1961, 0.2644, 0.4408], ["O", "4b", 0.3015, 0.2429, 0.0641]], "relaxed_in": "r²SCAN+U (U = 2.3 eV on Co)", "starting_structure": "a guess, made by putting other elements into another crystal's structure, with its cell estimated from like compounds, by learned potentials and a fit to DFT's volumes"}, "ground_state": {"method": "r²SCAN+U", "program": "dft", "energy_above_hull_meV_per_atom": 8}, "notes_on_the_results": {"notes": ["By their coarse meshes of k-points, the list's energies can be several meV off.", "The crystal's relaxation began in space group F-43m with 10 atoms in the primitive cell, and didn't keep that symmetry.", "Spins are parallel out to 3.38 Å, and opposed in half of the Cm–Co pairs at 3.43 Å and in all at 3.56 Å. The spins form (1 1 −1) layers 1.9 to 2.1 Å apart, two up and two down. In the usual cubic axes of the undistorted crystal, they are (100) layers. The pairs that O bridges at over 140° are Cm–O–Cm at 5.60 Å (157°), all opposed.", "This is the lowest state found from 12 collinear starts. The list's distances and energies, per Co or Cm atom, are from rougher runs with fewer k-points, on the structure relaxed from parallel spins. With the full k-points, and relaxed only where that promised a gain, this state lies 7.0 meV per Co or Cm atom below parallel spins. Relaxing this order promised next to no gain, so its structure is the one to which the parallel start relaxed. The list leaves out further states, from −5.8 up.", "The electrons with a U may settle in several states, and this is the lowest that a search found in this cell. The orbitals with a U have less symmetry than the starting structure, and the atoms were free to follow. A run that starts from free atoms' orbitals, with high parallel spins, ends instead in a metal. Before DFT's relaxation, which may have begun from a structure that a learned potential had relaxed, that lies 102 meV per atom above the lowest state that a search of the orbitals finds."]}}